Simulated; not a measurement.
{"formula": "TiC", "space_group": "Fm-3m", "property": "the elastic constants, and the bulk, shear and Young's moduli", "method": {"name": "small strains, starting from the crystal as relaxed in SCAN", "program": "VASP 6.6.1", "run_in": "SCAN", "as_run": ["VASP strained the relaxed crystal, in SCAN."], "in_general": "The cell is strained slightly along each independent direction, its atoms are relaxed, and the elastic constants are read from the stresses, in the ground state's own method and magnetic order. The moduli are Hill's means for a dense polycrystal at 0 K. They say how a perfect crystal gives at first, and nothing of when it yields or breaks. Our DFT code, VASP or ABINIT gives the forces and stresses, and our own scripts fit the constants to them. Outside our DFT code they also relax the atoms, and they correct VASP's stress for its cutoff."}, "notes": ["VASP strained the relaxed crystal, in SCAN."], "values": {"bulk_modulus_in_GPa": 267, "shear_modulus_in_GPa": 195, "Young's_modulus_in_GPa": 472}, "structure": {"cell": {"a": 4.32}, "sites": [["Ti", "4a", 0, 0, 0], ["C", "4b", 0.5, 0.5, 0.5]], "relaxed_in": "SCAN", "starting_structure": "a measured one from the Crystallography Open Database"}, "notes_on_the_results": {"notes": ["Elastic constants in GPa (atoms relaxed under strains of about 2%): C₁₁ = 541, C₁₂ = 131, C₄₄ = 189.", "A polycrystal, by Hill's mean: bulk modulus 267 GPa, shear modulus 195 GPa, Young's modulus 472 GPa, Poisson's ratio 0.21."]}, "run_times": {"this_calculation": ["The learned potential PET-OMat, finite-difference Hessian to precondition DFT's relaxation, 2 runs (2 atoms): 1 s each on 4 vCPUs (AMD EPYC).", "VASP, SCAN relaxation in a fixed cell for the elastic constants, 2 runs (2 atoms, 27×27×27 k-mesh, 1 step): 2.5 to 3.1 min each on 16 vCPUs (AMD EPYC).", "Together these used 90 vCPU-minutes."]}}